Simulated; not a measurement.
{"formula": "K3Li2PdF9", "space_group": "P-3m1", "property": "relaxed structure and formation energy", "method": {"name": "r²SCAN", "program": "dft", "known_error": "On oxides and halides in our tests, it missed measured formation enthalpies by 0.07 eV per atom and volumes by 1% on average. Its competing phases and elements may have used any of our builds. Put on one zero, their energies agreed within 0.13 meV per atom in nine of ten, but about one magnetic run in fifty ended in another state."}, "notes": ["A learned potential took the relaxation's first steps, and DFT finished it. No distortion of lower symmetry was looked for, except any that an order of spins or orbitals brings, so the crystal may be unstable against one.", "The hull is built from a list of measured and predicted phases of these elements, in the same method. Most of those were relaxed by a learned potential and then loosely by DFT, which in a few left the potential's cell as it was.", "In our tests the cohesive energies of 22 transition metals missed by 0.4 eV per atom on average, and a compound carries its elements' errors in proportion.", "A label such as K1 counts that element's sites, in the structure's order.", "The formation energy is relative to bcc K, bcc Li, fcc Pd (ferromagnetic in r²SCAN, unlike the real metal; the moments lower that metal by about 10 meV per Pd atom) and F₂ molecules.", "Our list of phases has no other structure of this formula, so none was compared.", "In our tests on compounds of Rh, Ir, Pd, Pt or Au with oxygen or a halogen, the gap in r²SCAN was typically 30 to 50% narrower than HSE06's, which may itself be too wide."], "values": {"formation_energy_eV_per_atom": -2.618, "energy_above_hull_meV_per_atom": 19, "cohesive_energy_eV_per_atom": 3.8, "band_gap_eV": 1.96, "gap_is_direct": false, "least_direct_gap_eV": 2.04, "density_g_per_cm3": 3.37, "volume_Å3_per_atom": 13.44, "magnetic_order": "none", "dimensions_of_bonding": 3, "is_polar": false, "nearest_neighbours_Å": {"Li–F": 1.82, "Pd–F": 1.92, "K–F": 2.7}, "neighbours": {"K1": "12 F (6 at 2.85 and 6 at 2.94 Å) [KF₁₂ cuboctahedron]", "K2": "12 F (3 at 2.70, 6 at 2.87 and 3 at 3.06 Å) and 1 Li at 2.93 Å [KF₁₂ cuboctahedron]", "Li": "6 F (3 at 1.82 and 3 at 2.42 Å) [LiF₆ octahedron, uneven bonds, angles 76 to 103°]", "Pd": "6 F at 1.92 Å [PdF₆ octahedron]", "F1": "2 Li at 1.82 Å (180° apart) and 4 K (2 at 2.70 and 2 at 2.85 Å)", "F2": "1 Pd at 1.92 Å, 1 Li at 2.42 Å and 4 K (2 at 2.87, 1 at 2.94 and 1 at 3.06 Å)"}, "shortest_distances_of_other_pairs_Å": {"K–Pd": 3.58, "Li–Li": 3.65, "K–K": 3.93}, "lowest_mixture_of_other_formulas": [{"formula": "K2PdF6", "space_group": "P-3m1", "share_of_atoms": 0.6, "formation_energy_eV_per_atom": -2.335, "structure_is_from": "the Materials Project"}, {"formula": "LiF", "space_group": "Fm-3m", "share_of_atoms": 0.267, "formation_energy_eV_per_atom": -3.171, "structure_is_from": "the Materials Project"}, {"formula": "KF", "space_group": "Fm-3m", "share_of_atoms": 0.133, "formation_energy_eV_per_atom": -2.929, "structure_is_from": "the Materials Project"}], "energy_above_that_mixture_meV_per_atom": 19}, "structure": {"cell": {"a": 5.701, "c": 7.162}, "sites": [["K", "1a", 0, 0, 0], ["K", "2d", "1/3", "2/3", 0.2997], ["Li", "2d", "1/3", "2/3", 0.8902], ["Pd", "1b", 0, 0, 0.5], ["F", "3e", 0.5, 0, 0], ["F", "6i", 0.159, 0.841, 0.6537]], "relaxed_in": "r²SCAN", "before_relaxation": {"source": "a calculated one from the Alexandria database", "space_group": "P-3m1", "cell": {"a": 5.847, "c": 7.36}, "sites": [["K", "1a", 0, 0, 0], ["K", "2d", "1/3", "2/3", 0.2982], ["Li", "2d", "1/3", "2/3", 0.8933], ["Pd", "1b", 0, 0, 0.5], ["F", "3e", 0.5, 0, 0], ["F", "6i", 0.1576, 0.8424, 0.6532]]}}, "notes_on_the_results": {"notes": ["Through its 6 F, Li shares corners with 3 Li (Li–F–Li 180°) and 3 Pd. Through its 6 F, Pd shares corners with 6 Li. That count leaves out K.", "No moments survive from a start with parallel spins.", "The band gap is indirect, from A to L. The least direct gap lies at L."]}, "run_times": {"relaxation_and_ground_state": ["The learned potential PET-MAD, first guess at the structure, which DFT may not use (15 atoms): 8 s on 4 vCPUs (Intel Xeon).", "r²SCAN single point, 2 runs (15 atoms): 13 s (4×4×4 k-mesh, spin-polarised) and 13 s (243 k-points) on 4 vCPUs (Intel Xeon).", "r²SCAN relaxation (15 atoms, 4×4×4 k-mesh, 5 steps): 10 s on 4 vCPUs (Intel Xeon).", "r²SCAN single point with band energies, 2 runs (15 atoms, 4×4×4 k-mesh): 12 s (bands at 40 k-points) and 14 s (bands at 22 k-points) on 4 vCPUs (Intel Xeon).", "Together these used 4.7 vCPU-minutes."]}}